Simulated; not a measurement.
{"formula": "Y2MnCo", "space_group": "R3m", "property": "Bader charges", "method": {"name": "r²SCAN+rVV10, with Bader's analysis of the density", "program": "our DFT code", "known_error": "In our tests on over 100 crystals, our DFT code's and VASP's mean charges of an element differed by 0.01 e in the median, and by about 0.3 e at most, in perchlorates, where our DFT code's match a calculation with all the electrons."}, "notes": ["Sites are numbered by element in the order of the structure's list, and are given only where an element's atoms differ by 0.05 e or more.", "A Bader charge is not an oxidation state: in a salt it's usually smaller, and in an alloy it also counts how the atoms share the space.", "Our own script averages the atoms' charges, and gives any maximum of the density on a bond between two like atoms of a non-metal or metalloid to those atoms.", "Electrons between the atoms, as in an electride, count as an atom's unless the density has a maximum there.", "The remaining notes are on the crystal's structure and ground state.", "r²SCAN puts the magnetic metals Cr, Fe and Co too low in energy beside many of their compounds, so one that has been made can seem unstable, most of all where that element is among its competing phases.", "r²SCAN+rVV10 can give a metal moments that are too large, or that the real one lacks, and can choose the wrong order."], "values": {"mean_charges_e": {"Y": 1.14, "Mn": -0.71, "Co": -1.58}, "charges_of_unlike_sites_e": {"Y1": 1.1, "Y2": 1.19}, "mean_basin_volumes_Å3": {"Y": 24.8, "Mn": 20.8, "Co": 22.6}}, "structure": {"cell": {"a": 3.894, "c": 21.246}, "sites": [["Y", "3a", 0, 0, 0], ["Y", "3a", 0, 0, 0.1825], ["Mn", "3a", 0, 0, 0.4232], ["Co", "3a", 0, 0, 0.7634]], "relaxed_in": "r²SCAN+rVV10", "starting_structure": "a calculated one from the Alexandria database"}, "ground_state": {"method": "r²SCAN+rVV10", "program": "our DFT code", "energy_above_hull_meV_per_atom": 147, "magnetic_order": "antiferromagnetic"}, "run_times": {"this_property": ["Our DFT code, r²SCAN+rVV10 single point with Bader charges (8 atoms, 1,568 k-points, spin-polarised): 77 s on 16 vCPUs (AMD EPYC)."]}}